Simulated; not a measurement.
{"formula": "Y4MgRh3O12", "space_group": "P-1", "property": "barrier to an atom's migration", "of": {"atom": "O", "mechanism": "vacancy", "path": "the easiest"}, "method": {"name": "r²SCAN in a supercell, on paths from nudged elastic bands in the learned potential PET-OMat", "program": "The DFT code, with UPET 0.3.1 and ASE 3.30 for the paths", "known_error": ""}, "notes": ["The barrier is the least energy, above the lowest form of one isolated vacancy, at which the hops that were found join into an endless path. The energy to make the vacancy, its binding to other defects, and zero-point motion are left out.", "The supercell has 80 atoms and repeats every 10.5 Å, with the crystal's lattice held. The vacancy is neutral, since the crystal comes out as a metal. If the real one has a gap, its vacancy may be charged, and have another barrier.", "The potential's own figures come from structures that the learned potential PET-OMat relaxed and DFT didn't. The potential was trained on PBE.", "An element's sites are numbered in the order in which the structure lists them.", "The search follows a limited number of forms and hops, and can miss a lower path.", "Fixed settings of the search for hops, unless a run says otherwise: BFGS relaxes the defect's forms to 0.015 eV/Å or for 150 steps, whichever comes first. Each hop is first relaxed halfway along, in up to 5 of the roomiest ways past the atoms in between. Only hops that may bear on a barrier, and a few more, get a band, by one of those ways. Another way gets one only if its middle lies below that band's top, so a lower way can be missed. A band starts with 5 to 9 images between its ends, and has springs of 1 eV/Å² and the improved tangent. FIRE moves it to 0.3 eV/Å or for 25 steps, and then, with its top image climbing and looser limits for the others, to 0.04 eV/Å or for 80 steps. A band that passes a resting place is split there. A top image that hasn't settled is then moved on its own, by BFGS. A hop is given up if its ends relax to other places, if over 0.12 eV/Å is left on its top image, or if an atom jumps over 2.2 Å between images. In a larger cell BFGS relaxes each form and saddle to 0.01 eV/Å or for 110 steps, with a saddle kept from moving along its unstable mode, or along its band if none is found. It counts as lost there if its fastest atom's distance to one of its 4 nearest neighbours changes by over 0.3 Å. Any band still running 120 minutes into the search is stopped, and so is any relaxation at 180 minutes.", "Fixed settings of the denser bands in PET-OMat: up to 12 hops that still have no saddle, and may decide the easiest path or the barrier that was asked for, get such bands from two starts, and keep the lower. Those have 7 to 35 images between their ends, whatever number the run has set, and springs of 5 eV/Å². FIRE moves them whole for up to 250 steps, and only then do their top images climb, by BFGS. They are given up 220 minutes into the search, and in this potential the search's other two limits on time are 180 minutes longer than usual.", "Fixed settings of DFT's correction of a hop: it takes up to 10 quasi-Newton steps, which start from the potential's force constants and move no atom over 0.2 Å. They end once the next is predicted to change the energy by under 0.02 eV, or 0.06 after the last that is allowed, and that change is added. A saddle whose first forces reach 0.15 eV/Å (rms) is also tested by a step off it, if any step is left.", "The remaining notes are on the crystal's structure and ground state.", "Without a U, r²SCAN can turn an insulating oxide or halide with moments into a metal.", "r²SCAN can give a metal moments that are too large, or that the real one lacks, and can choose the wrong order."], "caution": "Some of these results are doubtful; see the notes after them.", "values": {"barrier_eV": 1.08, "path_crosses_the_crystal": "along a", "hops_calculated_in_DFT": [{"between": "O2 and O5", "length_Å": 2.8, "saddle_above_the_lowest_form_eV": 0.88}, {"between": "O1 and O5", "length_Å": 2.85, "saddle_above_the_lowest_form_eV": 1.0}, {"between": "O2 and O2", "length_Å": 3.02, "saddle_above_the_lowest_form_eV": 1.03}, {"between": "O2 and O1", "length_Å": 2.79, "saddle_above_the_lowest_form_eV": 1.08}, {"between": "O2 and O5", "length_Å": 2.86, "saddle_above_the_lowest_form_eV": 1.18}, {"between": "O1 and O3", "length_Å": 2.83, "saddle_above_the_lowest_form_eV": 1.18}, {"between": "O2 and O3", "length_Å": 2.89, "direction": "along c", "saddle_above_the_lowest_form_eV": 1.4}, {"between": "O2 and O5", "length_Å": 2.93, "saddle_above_the_lowest_form_eV": 1.41}, {"between": "O2 and O1", "length_Å": 3.0, "saddle_above_the_lowest_form_eV": 1.42}], "energy_above_the_lowest_form_eV": {"O2": 0.0, "O1": 0.14, "O5": 0.19, "O3": 0.22, "O6": 0.34, "O4": 0.37}, "neighbours_of_the_moving_atom": {"at_the_limiting_saddle": "1 Mg at 1.93 Å and 2 Y at 2.18 to 2.27 Å", "nearest_other_atom_there": "Rh at 2.42 Å", "nearest_Mg_there_had_they_not_moved": "1.81 Å", "nearest_Mg_when_it_is_on_its_lattice_site": "1 at 2.03 Å"}, "by_the_learned_potential_alone": {"barrier_without_size_correction_eV": 1.13, "energies_along_the_limiting_hop_without_size_correction_eV": [0.04, 0.55, 1.13, 1.07, 0.86, 0.4, 0.1], "limiting_hop_bows_by_Å": 0.4}}, "structure": {"cell": {"a": 5.251, "b": 5.691, "c": 7.605, "alpha": 89.88, "beta": 90.47, "gamma": 90.66}, "sites": [["Y", "2i", 0.0276, 0.4202, 0.7599], ["Y", "2i", 0.4787, 0.9255, 0.7589], ["Mg", "1a", 0, 0, 0], ["Rh", "1b", 0, 0, 0.5], ["Rh", "1e", 0.5, 0.5, 0], ["Rh", "1h", 0.5, 0.5, 0.5], ["O", "2i", 0.1202, 0.9537, 0.2523], ["O", "2i", 0.1854, 0.6914, 0.9473], ["O", "2i", 0.1871, 0.6953, 0.5679], ["O", "2i", 0.3156, 0.1942, 0.5639], ["O", "2i", 0.3182, 0.1922, 0.9441], ["O", "2i", 0.3741, 0.4518, 0.2494]], "relaxed_in": "r²SCAN", "starting_structure": "a guess, made by putting other elements into another crystal's structure, and relaxing or resizing it with learned potentials"}, "ground_state": {"method": "r²SCAN", "program": "dft", "energy_above_hull_meV_per_atom": 10, "magnetic_order": "ferromagnetic", "kind_of_order_is_decided_in_this_method": false}, "notes_on_the_results": {"notes": ["As the potential relaxes it in this supercell, without DFT, the vacancy is lowest at O6. It is as low at O4, 0.04 eV higher at O2, 0.05 eV higher at O3 and 0.10 eV higher at O1.", "The potential's figures are counted from its own lowest form, which it puts 0.04 eV below the one that is lowest in r²SCAN.", "The barrier isn't corrected for the strain between the defect and its periodic copies, which is often worth 0.1 eV. The potential's correction, from a cell of 320 atoms (15.4 Å), wasn't applied, since the potential misses r²SCAN's energy for a form or saddle here by over 0.2 eV. With the larger cell's energies, the potential's own barrier would go from 1.13 to 1.04 eV. No elastic band was run there, and its forms and saddles were only relaxed again, so one of them may have turned into another.", "The supercell's net moment is 2.0 μB with the vacancy at rest, and 2.0 at the saddle. Each was started from one pattern of spins, and other states of the spins or orbitals, which weren't searched, could shift the barrier.", "On the potential's vacancy and saddle, r²SCAN found forces of 0.10 eV/Å (rms). Relaxing them in r²SCAN moved atoms by up to 0.11 Å. That took 1 step for the vacancy and 1 step for the saddle.", "Of 52 candidate hops, the potential has a finished band for 22. The search dropped 9 of the 52 beforehand, for lying over about 5 eV halfway or for sliding to another resting place. With no correction for the cell's size, it has the limiting hop's top at 1.13 eV. The lowest hops that this calculation left to the potential are one from O5 to O5, of 3.04 Å, with its top at 1.50 eV; one from O5 to O4, of 2.89 Å along c, at 1.51 eV; one from O3 to O4, of 2.89 Å, at 1.53 eV. Those with no finished band include one from O3 to O4, of 2.91 Å, whose roughly relaxed middle lies at 1.98 eV.", "By the potential alone, on structures that it relaxed and with its size corrections, joining hops into one network in the ab plane takes 0.32 eV more than its own easiest path.", "Joining hops into one network in all three directions takes 1.42 eV, by a calculation that rests partly on structures which only the potential relaxed.", "To the potential this lattice is squeezed, with a mean pressure of 4.0 GPa, which can shift its own values. PET-OMat takes no spins as input, and learned mostly from parallel ones.", "In the supercell the potential has 1.13 eV for the saddle that limits its own easiest path, and on the same structures, with no atom moved, a second potential, MACE-MPA-0, has 1.20 eV.", "The remaining notes are on the crystal's structure and ground state.", "The magnetic order is undecided, since the lowest states are too close to rank with confidence.", "The ground state's Fermi level lies about 0.2 eV below a gap of about 0.9 eV, with 1 hole between them for every 20 atoms."]}, "run_times": {"this_property": ["The learned potential PET-OMat, relaxations and nudged elastic bands for a vacancy's hops, then single points of the smaller cell in MACE-MPA-0 (79 atoms, at least 22 paths, minima and saddles relaxed again with 319 atoms): 18 min on 16 vCPUs (Intel Xeon).", "The learned potential PET-OMat, finite-difference Hessian to precondition DFT's steps, 15 runs (79 atoms): 43 to 85 s each on 4 vCPUs, summing to 15 min.", "r²SCAN single point, 32 runs (79 atoms, 4×4×4 k-mesh, spin-polarised): 3.8 to 15 min each on 16 vCPUs, summing to 4.9 h.", "Together these used 84 vCPU-hours."]}}